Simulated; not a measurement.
{"material": "amorphous SiO₂/largely crystalline HfO₂ with an oxide layer of 50% Sr and 50% Zr", "family": "dipole layers between amorphous silica and largely crystalline hafnia", "design": {"dopant": "Zr", "codopant": "Sr", "share": 50}, "added_cations_1e14_per_cm2": {"Sr": 3.63, "Zr": 3.63}, "method": "Learned potentials made this structure. NEP89 quenched the two films, and PET-MAD relaxed them, and then, with every mass set to 25 u, melted the middle of the stack at 5000 K, held it at 3200 K for 4.5 ps, cooled it to 1400 K in 9 ps and then to 100 K, and relaxed it. r²SCAN at 500 eV (PAW, Γ point, dipole correction) then relaxed it for up to 12 steps, towards 0.12 eV/Å. Atoms tagged 0 stayed where the potentials put them, and those tagged 2 moved as one body. The undoped stacks' and crystalline oxides' values were calculated beforehand in the DFT code, with the same PAW files. A threshold shift is the vacuum step of a blank, which is the same stack with a layer of HfO₂, less this stack's.", "check_against_measurements": "This method missed its check: for six elements, differences between mean shifts were 0.32 V off, where 0.25 was allowed and predicting no change gives 0.44. That supports a large change's direction, and not its size. The other quantities are unchecked. Measured with Sr alone, in other stacks: the most negative of five caps of unknown dose (Kirsch et al., Applied Physics Letters, 2008), whose shifts were 0.25 to 0.6 V in size (Sivasubramani et al., VLSI Symposium 2007). No measured shift was compared for Zr.", "limits": "There is no silicon channel, gate metal or fixed charge, and the layer was put at the interface by hand. The potentials have no explicit long-range electrostatics. PET-MAD's energies favour large dipoles more than r²SCAN's do, so it probably exaggerates differences between layers. The slab's free faces can set its gap. The melt's height is fixed by an assumed volume for each oxide, which the added thickness mostly repeats.", "note": "This is one small glass. Its step scatters from glass to glass by 0.6 to 1.2 V, depending on the layer, so only the mean of many is a prediction. A state's shares are as the DFT code divides it among the atoms, and another division would give other shares.", "zero_of_the_shifts": "The blank only adds HfO₂ to HfO₂, which should shift nothing, yet its vacuum step lies 0.26 ± 0.05 V from that of the stack with no layer, for an unknown cause. So the zero of these shifts is unsure by about that much, and those from the blank were mostly more negative than the measured ones.", "threshold_shift_of_all_cells_V": {"mean": -0.602, "standard_error": 0.078, "cells": 128, "mean_from_the_stack_with_no_layer": -0.338}, "r2SCAN": {"vacuum_step_hafnia_less_silica_eV": -1.174, "slab_gap_eV": 4.128, "highest_filled_state_shares": {"O": 0.95, "Si": 0.0, "Hf": 0.02, "Sr": 0.01, "Zr": 0.02}, "lowest_empty_state_shares": {"O": 0.4, "Si": 0.0, "Hf": 0.6, "Sr": 0.0, "Zr": 0.0}, "threshold_shift_V": 0.198, "largest_force_left_eV_per_angstrom": 0.081, "dopants": {"Sr": {"effective_coordination_number": 5.16, "oxygen_bond_angstrom": 2.554, "share_of_its_oxygens_on_Si": 0.65, "share_of_its_oxygens_on_Hf": 0.41}, "Zr": {"effective_coordination_number": 4.93, "oxygen_bond_angstrom": 2.05, "share_of_its_oxygens_on_Si": 0.52, "share_of_its_oxygens_on_Hf": 0.48}}, "Si_O_Si_bridges": 39, "oxygens_on_one_Si": 19, "O_O_bonds": 0}, "structure_from_the_learned_potentials": {"cell_angstrom": [10.5, 10.5, 29.0], "elements": "O O O O O O Si O Si Si Si O O O O O Si Si Si O O O O O O Si Si Si O O O Si O O O O Si O O O O Si O O O O Si Si O O Si Si O O Si O O O O O Si Si Si Si O O O Si O O O Si O O Hf O O Hf O Hf O O O Hf O Hf O O O O Hf O Hf Hf Hf Hf O O O O O O Hf O O O Hf O Hf O O O O Hf O O Hf Hf O O O Hf O O Hf O Hf O O O Hf Hf O O O Hf Hf O O O O Hf O O O Sr O O O O O O Zr O Sr O O Zr Sr O Sr O Zr Zr", "tags": "10111001101101000101001001100010000101111001000010001111001111100101010121112212222122111221211121121122211112112222121221122112211122122111222111111111111111111111", "positions_angstrom": [[7.866, 2.247, 10.083], [5.072, 6.774, 6.375], [5.358, 6.252, 9.965], [9.112, 5.688, 12.226], [0.314, 2.801, 12.628], [7.881, 7.636, 6.037], [1.552, 8.604, 6.38], [6.777, 8.384, 10.796], [4.002, 5.346, 9.778], [4.148, 9.952, 6.212], [8.108, 9.35, 10.65], [0.895, 6.882, 9.639], [2.979, 3.093, 6.282], [3.035, 5.979, 10.869], [3.766, 5.393, 8.104], [9.77, 1.144, 8.469], [4.413, 2.364, 6.513], [8.136, 2.601, 16.885], [8.202, 1.289, 8.873], [4.662, 8.446, 16.577], [1.189, 4.68, 7.864], [5.832, 3.13, 6.205], [9.3, 10.416, 14.671], [2.469, 7.542, 7.244], [9.342, 5.638, 5.316], [0.466, 8.265, 10.453], [4.114, 2.384, 11.079], [9.357, 4.074, 5.763], [6.7, 7.83, 8.229], [0.802, 9.751, 7.243], [9.342, 8.326, 10.457], [0.252, 5.694, 8.725], [4.373, 0.968, 5.665], [9.897, 6.681, 7.724], [2.63, 5.498, 5.781], [7.939, 6.28, 9.733], [3.447, 0.871, 8.666], [7.298, 4.335, 11.178], [8.534, 10.266, 11.903], [5.641, 2.239, 11.638], [0.836, 9.73, 9.768], [7.42, 2.819, 6.485], [1.883, 1.278, 8.483], [6.701, 2.522, 17.688], [0.444, 3.66, 5.675], [4.423, 2.023, 8.102], [1.805, 4.212, 6.407], [0.62, 0.262, 8.483], [6.502, 8.341, 20.058], [3.784, 10.035, 7.805], [9.432, 7.019, 6.184], [6.34, 7.835, 6.651], [4.098, 3.74, 10.174], [9.927, 4.788, 9.866], [6.622, 7.178, 9.689], [8.07, 2.475, 12.789], [8.34, 2.939, 5.077], [7.462, 1.465, 7.418], [2.976, 2.444, 12.252], [3.788, 0.982, 10.259], [4.928, 5.329, 14.583], [8.573, 5.258, 10.764], [1.669, 2.046, 13.183], [3.541, 6.37, 6.83], [8.438, 3.956, 7.161], [7.793, 10.292, 9.373], [2.795, 9.296, 5.507], [7.163, 2.756, 11.477], [5.598, 9.187, 6.087], [7.382, 9.182, 15.944], [0.24, 7.899, 5.641], [8.799, 9.928, 16.289], [7.826, 3.149, 21.905], [6.266, 10.226, 18.352], [2.656, 8.216, 16.397], [9.028, 6.582, 18.254], [7.826, 10.15, 21.905], [3.988, 1.396, 22.402], [1.175, 8.479, 20.056], [1.322, 6.645, 23.497], [7.87, 1.398, 23.862], [10.354, 6.647, 22.103], [10.354, 3.146, 22.105], [7.776, 3.072, 19.812], [2.617, 4.895, 23.873], [1.323, 3.145, 23.498], [3.709, 8.467, 20.247], [3.766, 1.444, 20.306], [8.934, 1.399, 20.25], [7.87, 4.897, 23.86], [6.577, 3.144, 23.492], [8.993, 3.335, 18.114], [9.24, 4.896, 22.389], [5.045, 8.562, 18.657], [6.421, 7.472, 15.923], [10.286, 8.322, 18.455], [0.176, 1.395, 23.918], [8.855, 9.791, 18.121], [6.511, 4.813, 19.481], [5.43, 1.394, 23.923], [8.323, 3.496, 15.576], [1.234, 4.714, 19.902], [1.323, 10.144, 23.498], [0.176, 4.896, 23.919], [2.576, 6.648, 21.916], [8.989, 4.858, 20.241], [2.333, 6.683, 19.843], [0.168, 5.286, 14.339], [4.919, 5.102, 18.266], [10.352, 10.145, 22.106], [9.016, 8.353, 20.22], [1.545, 9.435, 17.781], [5.101, 10.145, 22.11], [6.577, 6.644, 23.491], [2.617, 1.398, 23.874], [5.43, 8.394, 23.923], [10.328, 4.953, 18.49], [9.24, 1.396, 22.39], [1.461, 1.509, 19.208], [2.575, 3.15, 21.914], [7.827, 6.649, 21.904], [7.641, 6.649, 19.718], [2.255, 8.69, 14.626], [2.618, 8.397, 23.871], [3.989, 8.395, 22.4], [3.994, 3.19, 18.284], [2.316, 10.177, 19.697], [5.43, 4.895, 23.922], [7.869, 8.396, 23.859], [0.958, 3.925, 17.13], [5.126, 1.402, 18.669], [2.546, 3.128, 19.803], [0.176, 8.394, 23.92], [5.101, 3.145, 22.11], [7.961, 6.47, 15.0], [6.577, 10.144, 23.492], [9.24, 8.395, 22.389], [1.082, 0.534, 13.105], [1.004, 6.645, 18.291], [6.334, 6.92, 17.953], [5.101, 6.644, 22.108], [3.988, 4.895, 22.401], [2.575, 10.151, 21.915], [3.758, 4.952, 20.201], [3.434, 4.954, 14.075], [0.91, 1.38, 16.791], [1.063, 8.005, 11.919], [2.27, 6.357, 16.083], [8.806, 1.145, 16.646], [5.143, 5.193, 16.237], [3.754, 6.774, 18.393], [10.01, 8.758, 16.368], [9.556, 1.002, 13.062], [5.177, 6.957, 14.35], [10.318, 7.94, 14.104], [1.898, 2.537, 14.733], [6.415, 1.556, 20.136], [8.203, 4.796, 14.036], [1.065, 5.065, 11.911], [6.2, 4.59, 13.879], [3.419, 7.778, 12.665], [3.83, 10.325, 18.355], [1.698, 4.641, 15.339], [7.734, 10.172, 19.781]]}, "structure_after_r2SCAN": {"cell_angstrom": [10.5, 10.5, 29.0], "elements": "O O O O O O Si O Si Si Si O O O O O Si Si Si O O O O O O Si Si Si O O O Si O O O O Si O O O O Si O O O O Si Si O O Si Si O O Si O O O O O Si Si Si Si O O O Si O O O Si O O Hf O O Hf O Hf O O O Hf O Hf O O O O Hf O Hf Hf Hf Hf O O O O O O Hf O O O Hf O Hf O O O O Hf O O Hf Hf O O O Hf O O Hf O Hf O O O Hf Hf O O O Hf Hf O O O O Hf O O O Sr O O O O O O Zr O Sr O O Zr Sr O Sr O Zr Zr", "tags": "10111001101101000101001001100010000101111001000010001111001111100101010121112212222122111221211121121122211112112222121221122112211122122111222111111111111111111111", "positions_angstrom": [[7.875, 2.246, 10.072], [5.072, 6.774, 6.375], [5.471, 6.228, 9.927], [9.283, 5.678, 12.081], [0.379, 2.928, 12.615], [7.881, 7.636, 6.037], [1.552, 8.604, 6.38], [6.833, 8.399, 10.807], [4.096, 5.366, 9.75], [4.148, 9.952, 6.212], [8.158, 9.388, 10.677], [0.881, 6.859, 9.673], [2.979, 3.093, 6.282], [3.162, 6.04, 10.837], [3.766, 5.393, 8.104], [9.77, 1.144, 8.469], [4.413, 2.364, 6.513], [8.769, 2.915, 16.795], [8.202, 1.289, 8.873], [5.197, 8.768, 16.417], [1.189, 4.68, 7.864], [5.832, 3.13, 6.205], [9.48, 10.6, 14.587], [2.469, 7.542, 7.244], [9.342, 5.638, 5.316], [0.541, 8.289, 10.471], [4.187, 2.433, 11.025], [9.357, 4.074, 5.763], [6.7, 7.83, 8.229], [0.802, 9.751, 7.243], [9.42, 8.382, 10.548], [0.252, 5.694, 8.725], [4.373, 0.968, 5.665], [9.897, 6.681, 7.724], [2.63, 5.498, 5.781], [8.055, 6.363, 9.714], [3.447, 0.871, 8.666], [7.319, 4.379, 11.04], [8.536, 10.36, 11.892], [5.689, 2.295, 11.643], [0.888, 9.733, 9.746], [7.42, 2.819, 6.485], [1.883, 1.278, 8.483], [7.331, 2.904, 17.57], [0.444, 3.66, 5.675], [4.423, 2.023, 8.102], [1.805, 4.212, 6.407], [0.62, 0.262, 8.483], [7.142, 8.737, 19.895], [3.784, 10.035, 7.805], [9.432, 7.019, 6.184], [6.34, 7.835, 6.651], [4.206, 3.765, 10.101], [9.933, 4.716, 9.773], [6.7, 7.199, 9.69], [8.164, 2.571, 12.72], [8.34, 2.939, 5.077], [7.462, 1.465, 7.418], [3.009, 2.589, 12.131], [3.839, 1.006, 10.248], [5.456, 5.537, 14.511], [8.63, 5.244, 10.677], [1.755, 2.171, 13.12], [3.541, 6.37, 6.83], [8.438, 3.956, 7.161], [7.83, 10.277, 9.361], [2.795, 9.296, 5.507], [7.209, 2.826, 11.458], [5.598, 9.187, 6.087], [7.904, 9.339, 16.045], [0.24, 7.899, 5.641], [9.282, 10.208, 16.255], [8.507, 3.558, 21.762], [6.888, 10.645, 18.235], [3.193, 8.481, 16.287], [9.659, 6.972, 18.116], [8.506, 10.56, 21.762], [4.668, 1.805, 22.259], [1.822, 8.863, 19.959], [2.002, 7.054, 23.354], [8.55, 1.807, 23.719], [11.034, 7.056, 21.96], [11.034, 3.556, 21.962], [8.432, 3.463, 19.689], [3.297, 5.304, 23.73], [2.003, 3.554, 23.355], [4.377, 8.869, 20.083], [4.422, 1.862, 20.171], [9.593, 1.797, 20.099], [8.55, 5.306, 23.717], [7.257, 3.553, 23.349], [9.634, 3.707, 17.973], [9.92, 5.305, 22.246], [5.686, 8.984, 18.476], [6.887, 7.678, 15.796], [10.914, 8.708, 18.37], [0.856, 1.804, 23.775], [9.421, 10.115, 18.043], [7.166, 5.198, 19.398], [6.11, 1.803, 23.78], [8.953, 3.725, 15.445], [1.902, 5.132, 19.762], [2.003, 10.553, 23.355], [0.856, 5.306, 23.776], [3.256, 7.058, 21.773], [9.668, 5.25, 20.094], [2.968, 7.087, 19.707], [0.654, 5.524, 14.158], [5.548, 5.501, 18.207], [11.033, 10.554, 21.963], [9.668, 8.741, 20.108], [2.196, 9.796, 17.689], [5.781, 10.554, 21.967], [7.257, 7.053, 23.348], [3.297, 1.808, 23.731], [6.11, 8.803, 23.78], [10.979, 5.344, 18.367], [9.92, 1.805, 22.247], [2.104, 1.889, 19.108], [3.255, 3.559, 21.772], [8.508, 7.058, 21.762], [8.281, 7.044, 19.582], [2.782, 9.018, 14.536], [3.298, 8.807, 23.728], [4.669, 8.804, 22.257], [4.619, 3.595, 18.143], [2.977, 10.562, 19.573], [6.11, 5.304, 23.78], [8.549, 8.806, 23.716], [1.594, 4.257, 17.055], [5.759, 1.815, 18.542], [3.18, 3.514, 19.654], [0.856, 8.803, 23.777], [5.781, 3.554, 21.967], [8.474, 6.76, 14.873], [7.257, 10.553, 23.349], [9.921, 8.804, 22.246], [1.186, 0.658, 13.027], [1.64, 7.055, 18.136], [6.908, 7.246, 17.862], [5.781, 7.053, 21.965], [4.668, 5.304, 22.258], [3.255, 10.56, 21.772], [4.426, 5.361, 20.062], [3.996, 4.981, 14.118], [1.452, 1.611, 16.723], [1.278, 8.075, 11.873], [2.716, 6.652, 15.813], [9.391, 1.439, 16.569], [5.782, 5.59, 16.154], [4.324, 7.153, 18.215], [10.642, 9.213, 16.296], [9.644, 1.132, 12.973], [5.626, 7.15, 14.175], [10.809, 8.206, 14.119], [2.114, 2.716, 14.615], [7.061, 1.963, 20.013], [8.69, 5.045, 13.981], [1.193, 5.125, 11.77], [6.714, 4.777, 13.826], [3.733, 7.878, 12.575], [4.465, 10.747, 18.208], [2.187, 4.869, 15.192], [8.335, 10.579, 19.674]]}, "run_times": ["melt and quench of 2 cells with the learned potential PET-MAD, 64 runs (164 atoms): 3,184 to 4,962 s each on 4 vCPUs (AMD EPYC, Intel Xeon).", "r²SCAN relaxation, 128 runs (164 atoms): 120 to 1,260 s each on 16 vCPUs (AMD EPYC, Intel Xeon).", "HSE06 single point, 4 runs (164 atoms): 461 to 1,024 s each on 16 vCPUs (AMD EPYC, Intel Xeon)."]}